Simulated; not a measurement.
{"formula": "Zn3Te2Se", "space_group": "Cc", "property": "point defect", "of": {"defect": "Li on Zn's site", "site": ["Zn", "4a", 0, 0.0751, 0]}, "method": {"name": "DD-RSH-CAM supercell at one k-point, with the atoms held where r²SCAN+rVV10 left them after a search in PBEsol, and corrected for its size", "program": "VASP 6.6.1, with our DFT code for the band gap and the permittivities, and pydefect 0.10.1 for the correction", "known_error": "Four deep acceptors' levels were 0.4 to 1.2 eV deeper than measured."}, "notes": ["Only the nearest neighbours are listed, so longer bonds may be left out.", "A shallow level's depth isn't the hybrid's own, since the model takes its mass and permittivity from the study in r²SCAN.", "The remaining notes are on the crystal's structure and ground state.", "The gap in r²SCAN+rVV10 is typically 20 to 30% too narrow, by our tests.", "With spin–orbit coupling a gap in r²SCAN+rVV10 is usually too narrow, so it needn't be nearer the real one than the gap without."], "caution": "Some of these results are doubtful; see the notes after them.", "structure": {"cell": {"a": 7.269, "b": 12.589, "c": 7.265, "beta": 109.43}, "sites": [["Zn", "4a", 0, 0.0751, 0], ["Zn", "4a", 0.0044, 0.2396, 0.5187], ["Zn", "4a", 0.0268, 0.4165, 0.0199], ["Te", "4a", 0.3847, 0.0846, 0.1374], ["Te", "4a", 0.3854, 0.253, 0.6371], ["Se", "4a", 0.3853, 0.42, 0.1382]], "relaxed_in": "r²SCAN+rVV10", "starting_structure": "a calculated one from the Alexandria database"}, "values": {"host_band_gap_eV": 2.72, "stable_charges": [0, -1], "transition_levels": [{"charges": "0/-1", "above_valence_band_eV": 0.06, "below_conduction_band_eV": 2.67, "kind": "shallow acceptor"}]}, "ground_state": {"method": "r²SCAN+rVV10", "program": "our DFT code", "energy_above_hull_meV_per_atom": 13, "magnetic_order": "none"}, "notes_on_the_results": {"notes": ["Charges from +1 to −1 were calculated, in a supercell of 48 atoms whose images lie 11.1 Å apart. There, at one mean-value k-point, away from Γ, VASP relaxed ten defect structures with PBEsol, and then, with r²SCAN+rVV10, the best at each charge that the defect held. A relaxation stops, often at its first step in the second functional, once it is predicted to gain under 4 meV more in the first or 8 meV in the second, and that gain is counted. One that runs out of steps may have up to 50 meV left. The size correction (after Kumagai and Oba) uses a static permittivity of 10.1 to 10.2 by axis. Of three sites it is on the one that is lowest at a charge of −1, by 0.13 and 0.17 eV in PBEsol. Its other charges were started only there, and on another site its levels may differ.", "VASP then ran DD-RSH-CAM on two of the defect's structures and on the perfect cell, with the atoms held. Those are the states that were stable in r²SCAN or might become so, and the hybrid hasn't tested any other charge. The valence-band top is the perfect cell's highest level, moved by r²SCAN's step from its k-point to the true top, and the gap of 2.7 eV is DD-RSH-CAM's by our DFT code. These values leave out spin–orbit coupling, which narrows the ground state's gap by 0.21 eV. DD-RSH-CAM's share of exact exchange falls from 100% at short range to 14% at long range, which is the inverse of the crystal's electronic permittivity, and is half way between at 0.4 Å.", "As the Fermi level rises through the gap, the defect's charge goes from 0 to −1. (0/−1) is shallow: no deeper state of its hole was found, and a hydrogen-like model with a calculated band mass of 0.41 free-electron masses binds it by roughly 0.055 eV. No positive state was found to be stable in the gap.", "Counting from the valence-band top, the study from r²SCAN+rVV10's energies, in HSE06's gap of 2.2 eV, has (0/−1) shallow, about 0.055 eV from the valence-band top by a hydrogen-like model.", "At a charge of −1, it has 2 Se at 2.48 Å and 2 Te at 2.69 Å, where Zn had 2 Se at 2.47 Å and 2 Te at 2.64 Å.", "In DD-RSH-CAM some of the charge is in a band at a charge of 0, so that state is left out.", "These further numbers aren't settled. A state at a charge of 0 isn't counted, since some of the charge is in a band. If it is counted, then by DD-RSH-CAM's own states, at 0 and −1, (0/−1) lies 0.37 eV above the valence-band top. The energy of so spread a hole depends on the cell. At its one k-point, the perfect crystal's highest filled level lies 0.08 eV below the valence-band top, and the hole gains up to 0.23 eV by exchange with itself."]}, "run_times": {"this_property": ["Our DFT code, r²SCAN DFPT permittivity and Born charges with their ground state (12 atoms, 60 k-points, 5×5×5 k-mesh for the density and further k-points of its own for the field's response): 9.6 min on 4 vCPUs (Intel Xeon).", "Our DFT code, RPA@r²SCAN dielectric matrix at one q-point with its ground state (12 atoms, 3 k-points, 1,308 empty bands, 150 eV screening cutoff): 34 s on 16 vCPUs (AMD EPYC).", "Our DFT code, DD-RSH-CAM single point (12 atoms, 36 k-points): 96 s on 16 vCPUs (AMD EPYC).", "Our DFT code, DD-RSH-CAM's screened stand-in single point with band energies (12 atoms, 36 k-points, bands at 2 k-points): 3.1 min on 16 vCPUs (AMD EPYC).", "Our DFT code, r²SCAN single point, 2 runs (12 atoms): 22 s (5×5×5 k-mesh) and 29 s (36 k-points) on 4 vCPUs.", "Our DFT code, r²SCAN single point with band energies, 2 runs (12 atoms, 36 k-points): 11 s (bands at 83 k-points) and 11 s (bands at 19 k-points) on 16 vCPUs (AMD EPYC).", "Our DFT code, r²SCAN single point with band energies (12 atoms, 4×4×4 k-mesh, bands at 4 k-points): 25 s on 4 vCPUs (AMD EPYC).", "Our DFT code, HSE06 single point with band energies (12 atoms, 36 k-points, bands at 2 k-points): 2.5 min on 16 vCPUs (AMD EPYC).", "Our DFT code, r²SCAN DFPT Γ-point phonons, permittivity and Born charges with their ground state (12 atoms, 60 k-points, 5×5×5 k-mesh for the density and further k-points of its own for the field's response): 3.7 min on 16 vCPUs (AMD EPYC).", "pydefect, finite-size charge corrections, 10 runs: 1 to 3 s each on 4 vCPUs (AMD EPYC), summing to 17 s.", "Its runs, timed or not, include those on the perfect crystal, and the semilocal search for the defect's structures."]}}